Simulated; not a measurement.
{"material": "amorphous SiO₂/largely crystalline HfO₂ with an oxide layer of 75% P and 25% Nd", "family": "dipole layers between amorphous silica and largely crystalline hafnia", "design": {"dopant": "P", "codopant": "Nd", "share": 25}, "added_cations_1e14_per_cm2": {"Nd": 1.81, "P": 5.44}, "method": "Learned potentials made this structure. NEP89 quenched the two films, and PET-MAD relaxed them, and then, with every mass set to 25 u, melted the middle of the stack at 5000 K, held it at 3200 K for 4.5 ps, cooled it to 1400 K in 9 ps and then to 100 K, and relaxed it. r²SCAN in our DFT code at 500 eV (PAW, Γ point, dipole correction) then relaxed it for up to 12 steps, towards 0.12 eV/Å. Atoms tagged 0 stayed where the potentials put them, and those tagged 2 moved as one body. The undoped stacks' and crystalline oxides' values were calculated beforehand in our DFT code, with the same PAW files. A threshold shift is the vacuum step of a blank, which is the same stack with a layer of HfO₂, less this stack's. The learned potential is poor for open 4f shells, so it melted La in place of Nd, and only the DFT relaxation tells the two apart. There Nd is trivalent, with its 4f electrons held in the core, so their levels are left out of the gap. In trials with P alone, no chain of bonds joined the silica to the hafnia in 3 of 16 cells. The shift of such a cell is that of two separate faces with the oxide between them, and not of a bonded gate stack.", "check_against_measurements": "This method missed its check: for six elements, differences between mean shifts were 0.32 V off, where 0.25 was allowed and predicting no change gives 0.44. That supports a large change's direction, and not its size. The other quantities are unchecked. No measured shift was compared for Nd. No measured shift was compared for P.", "limits": "There is no silicon channel, gate metal or fixed charge, and the layer was put at the interface by hand. The potentials have no explicit long-range electrostatics. PET-MAD's energies favour large dipoles more than r²SCAN's do, so it probably exaggerates differences between layers. The slab's free faces can set its gap. The melt's height is fixed by an assumed volume for each oxide, which the added thickness mostly repeats.", "note": "This is one small glass. Its step scatters from glass to glass by 0.6 to 1.2 V, depending on the layer, so only the mean of many is a prediction. A state's shares are as our DFT code divides it among the atoms, and another division would give other shares.", "caution": "Some of these results are doubtful; see the notes after them.", "zero_of_the_shifts": "The blank only adds HfO₂ to HfO₂, which should shift nothing, yet its vacuum step lies 0.26 ± 0.05 V from that of the stack with no layer, for an unknown cause. So the zero of these shifts is unsure by about that much, and those from the blank were mostly more negative than the measured ones.", "threshold_shift_of_all_cells_V": {"mean": -0.706, "standard_error": 0.099, "cells": 126, "mean_from_the_stack_with_no_layer": -0.432}, "r2SCAN": {"vacuum_step_hafnia_less_silica_eV": 0.243, "slab_gap_eV": 3.947, "highest_filled_state_shares": {"O": 0.95, "Si": 0.0, "Hf": 0.05, "P": 0.0, "Nd": 0.0}, "lowest_empty_state_shares": {"O": 0.67, "Si": 0.26, "Hf": 0.0, "P": 0.0, "Nd": 0.07}, "threshold_shift_V": -1.039, "largest_force_left_eV_per_angstrom": 0.048, "dopants": {"Nd": {"effective_coordination_number": 4.42, "oxygen_bond_angstrom": 2.352, "share_of_its_oxygens_on_Si": 0.22, "share_of_its_oxygens_on_Hf": 0.67}, "P": {"effective_coordination_number": 3.92, "oxygen_bond_angstrom": 1.538, "share_of_its_oxygens_on_Si": 0.09, "share_of_its_oxygens_on_Hf": 0.68}}, "Si_O_Si_bridges": 46, "oxygens_on_one_Si": 4, "O_O_bonds": 0}, "structure_from_the_learned_potentials": {"cell_angstrom": [10.5, 10.5, 30.0], "elements": "O Si O O Si O O O Si O O O Si Si O O Si O O Si Si Si O O O O O O O Si Si O O Si O Si Si O Si O O O O O O O Si O O Si O Si O Si O Si O O O Si O O O Si O O Si Si O O O O O O Hf O O Hf O Hf O Hf O O Hf O O O O O O Hf O O Hf Hf O O Hf O Hf O O O O O O Hf Hf Hf O Hf O Hf Hf O Hf O O O O Hf O O O Hf Hf O O Hf O O O Hf O O Hf O O O Hf O O O O O O O O O O O O P P O O O O P Nd O P O O Nd O P P O", "tags": "11101001111001111000000001101101110011010000100011111010011010010000101122212222121121212211212111112211211111222112112211221221122212111222122111111111111111111111111111", "positions_angstrom": [[0.278, 7.934, 12.115], [9.839, 9.229, 11.932], [5.956, 6.112, 9.189], [5.727, 4.44, 7.314], [3.062, 8.186, 10.938], [9.86, 3.636, 5.914], [4.069, 10.345, 7.653], [7.594, 7.85, 10.403], [0.619, 1.52, 11.947], [6.83, 3.784, 9.686], [6.41, 7.071, 12.574], [3.89, 1.062, 5.31], [5.192, 7.603, 6.098], [6.374, 0.716, 12.234], [0.825, 5.864, 10.442], [3.194, 5.793, 9.129], [1.708, 6.49, 9.232], [2.062, 2.992, 5.663], [9.553, 6.292, 6.072], [6.739, 4.906, 8.472], [4.602, 10.347, 6.108], [10.162, 10.208, 6.54], [0.714, 2.523, 7.85], [4.682, 3.587, 5.226], [3.867, 2.398, 7.569], [6.068, 10.234, 15.463], [2.209, 1.489, 12.245], [0.279, 1.008, 5.743], [8.694, 2.036, 9.017], [8.52, 8.664, 9.364], [3.622, 2.554, 5.949], [1.977, 8.057, 9.688], [4.823, 1.214, 12.233], [7.142, 8.304, 11.916], [6.201, 0.14, 6.275], [4.479, 6.776, 8.942], [1.038, 6.516, 11.947], [0.468, 1.617, 10.324], [4.22, 1.172, 8.595], [3.408, 1.098, 9.957], [7.399, 4.626, 5.338], [4.439, 8.884, 5.4], [8.222, 4.952, 7.785], [5.248, 6.187, 5.304], [5.85, 1.439, 8.966], [1.017, 6.368, 7.78], [5.783, 4.693, 5.721], [9.318, 7.638, 8.408], [0.532, 5.405, 12.99], [9.942, 4.202, 13.284], [3.164, 9.621, 11.643], [3.43, 0.722, 11.553], [10.473, 0.117, 12.464], [8.778, 4.847, 6.238], [6.264, 9.676, 11.801], [7.301, 9.563, 6.778], [8.658, 9.953, 5.999], [10.478, 2.797, 12.665], [2.618, 7.0, 11.986], [10.303, 7.266, 7.164], [7.204, 1.659, 11.193], [10.142, 0.188, 8.094], [4.367, 7.405, 7.469], [7.178, 2.147, 9.632], [7.586, 9.566, 8.38], [0.325, 8.695, 6.51], [10.347, 1.604, 8.862], [0.586, 2.57, 6.235], [8.48, 4.547, 12.755], [6.732, 8.081, 6.375], [9.509, 9.497, 10.349], [4.46, 7.842, 10.177], [8.782, 9.45, 22.76], [5.283, 6.728, 22.959], [1.784, 8.202, 24.344], [0.13, 10.306, 16.618], [3.525, 1.806, 24.768], [0.029, 0.365, 23.238], [5.276, 4.198, 22.762], [0.03, 5.614, 23.245], [5.718, 4.535, 18.73], [5.285, 8.201, 24.349], [2.339, 5.248, 18.783], [6.188, 10.202, 18.729], [7.031, 0.364, 23.246], [5.554, 7.506, 19.452], [7.028, 1.803, 24.774], [7.196, 5.471, 21.145], [0.033, 9.497, 24.712], [1.781, 6.727, 22.957], [7.936, 5.251, 15.88], [8.802, 6.598, 20.569], [1.779, 1.478, 22.952], [10.415, 5.593, 16.714], [8.777, 2.95, 24.349], [1.405, 8.982, 20.638], [3.18, 7.906, 20.628], [3.612, 5.229, 21.045], [6.755, 3.866, 16.967], [4.828, 1.68, 19.609], [1.777, 2.949, 24.346], [7.036, 9.497, 24.722], [1.314, 7.908, 18.455], [7.751, 8.416, 20.231], [3.532, 7.058, 24.768], [2.212, 8.038, 16.03], [1.264, 10.393, 19.189], [2.722, 1.197, 19.52], [7.29, 7.922, 18.236], [4.644, 9.13, 20.271], [0.029, 1.803, 24.77], [3.53, 5.614, 23.243], [8.782, 6.728, 22.958], [1.851, 9.526, 17.396], [1.747, 4.59, 20.604], [8.78, 1.48, 22.956], [1.805, 6.374, 17.111], [10.489, 5.469, 21.045], [3.535, 9.5, 24.72], [0.034, 7.055, 24.773], [0.05, 0.176, 21.221], [8.772, 10.106, 20.553], [5.288, 9.448, 22.763], [5.281, 1.476, 22.96], [10.172, 8.146, 20.729], [8.784, 8.201, 24.346], [7.03, 5.613, 23.247], [8.326, 6.336, 18.69], [1.76, 2.73, 20.162], [3.53, 0.364, 23.242], [7.02, 4.246, 24.723], [1.787, 9.449, 22.759], [3.337, 0.096, 21.106], [5.277, 2.952, 24.348], [3.83, 6.873, 17.515], [6.915, 2.166, 18.425], [4.425, 8.208, 16.078], [8.771, 4.2, 22.765], [7.034, 7.054, 24.774], [1.777, 4.198, 22.763], [4.35, 5.931, 19.225], [0.022, 4.246, 24.719], [3.526, 4.249, 24.72], [2.541, 1.404, 17.426], [4.453, 6.782, 14.74], [6.767, 2.304, 15.602], [6.15, 7.711, 16.715], [5.213, 4.701, 15.994], [8.474, 8.843, 12.706], [9.914, 3.971, 14.924], [8.674, 8.775, 16.983], [8.428, 0.561, 15.924], [3.65, 9.71, 18.628], [3.624, 1.212, 16.317], [4.162, 5.252, 14.981], [3.647, 2.113, 15.181], [4.426, 4.585, 13.638], [4.986, 1.393, 17.174], [3.468, 10.185, 16.011], [5.778, 1.143, 18.501], [6.347, 4.91, 12.336], [7.24, 0.723, 21.12], [9.326, 4.643, 16.217], [7.223, 0.955, 13.632], [2.764, 5.17, 15.606], [6.51, 3.282, 20.776], [8.958, 0.184, 18.498], [7.014, 0.847, 15.197], [9.182, 10.202, 17.056], [8.881, 3.586, 17.242]]}, "structure_after_r2SCAN": {"cell_angstrom": [10.5, 10.5, 30.0], "elements": "O Si O O Si O O O Si O O O Si Si O O Si O O Si Si Si O O O O O O O Si Si O O Si O Si Si O Si O O O O O O O Si O O Si O Si O Si O Si O O O Si O O O Si O O Si Si O O O O O O Hf O O Hf O Hf O Hf O O Hf O O O O O O Hf O O Hf Hf O O Hf O Hf O O O O O O Hf Hf Hf O Hf O Hf Hf O Hf O O O O Hf O O O Hf Hf O O Hf O O O Hf O O Hf O O O Hf O O O O O O O O O O O O P P O O O O P Nd O P O O Nd O P P O", "tags": "11101001111001111000000001101101110011010000100011111010011010010000101122212222121121212211212111112211211111222112112211221221122212111222122111111111111111111111111111", "positions_angstrom": [[0.239, 7.911, 12.078], [9.826, 9.223, 11.931], [5.954, 6.107, 9.191], [5.727, 4.44, 7.314], [3.048, 8.181, 10.935], [9.86, 3.636, 5.914], [4.069, 10.345, 7.653], [7.592, 7.841, 10.398], [0.616, 1.497, 11.936], [6.816, 3.777, 9.671], [6.392, 7.075, 12.558], [3.89, 1.062, 5.31], [5.192, 7.603, 6.098], [6.376, 0.717, 12.136], [0.817, 5.854, 10.414], [3.199, 5.786, 9.118], [1.714, 6.486, 9.227], [2.062, 2.992, 5.663], [9.553, 6.292, 6.072], [6.739, 4.906, 8.472], [4.602, 10.347, 6.108], [10.162, 10.208, 6.54], [0.714, 2.523, 7.85], [4.682, 3.587, 5.226], [3.867, 2.398, 7.569], [5.979, 10.37, 15.222], [2.203, 1.488, 12.216], [0.279, 1.008, 5.743], [8.699, 2.066, 8.94], [8.518, 8.662, 9.368], [3.622, 2.554, 5.949], [1.981, 8.055, 9.67], [4.833, 1.227, 12.151], [7.133, 8.303, 11.912], [6.201, 0.14, 6.275], [4.479, 6.776, 8.942], [1.0, 6.497, 11.926], [0.461, 1.576, 10.313], [4.22, 1.172, 8.595], [3.393, 1.088, 9.938], [7.399, 4.626, 5.338], [4.439, 8.884, 5.4], [8.222, 4.952, 7.785], [5.248, 6.187, 5.304], [5.848, 1.452, 8.908], [1.017, 6.368, 7.78], [5.783, 4.693, 5.721], [9.318, 7.638, 8.408], [0.468, 5.384, 12.947], [9.859, 4.179, 13.154], [3.164, 9.617, 11.639], [3.423, 0.722, 11.535], [10.493, 0.092, 12.463], [8.778, 4.847, 6.238], [6.245, 9.664, 11.764], [7.301, 9.563, 6.778], [8.658, 9.953, 5.999], [10.453, 2.781, 12.594], [2.577, 6.997, 11.965], [10.303, 7.266, 7.164], [7.237, 1.592, 11.075], [10.142, 0.188, 8.094], [4.367, 7.405, 7.469], [7.188, 2.145, 9.563], [7.586, 9.566, 8.38], [0.325, 8.695, 6.51], [10.347, 1.604, 8.862], [0.586, 2.57, 6.235], [8.453, 4.526, 12.5], [6.732, 8.081, 6.375], [9.497, 9.504, 10.347], [4.45, 7.834, 10.177], [8.51, 9.414, 22.39], [5.011, 6.691, 22.589], [1.512, 8.166, 23.974], [-0.069, 10.301, 16.304], [3.253, 1.77, 24.398], [-0.242, 0.329, 22.868], [5.004, 4.162, 22.392], [-0.242, 5.578, 22.875], [5.411, 4.571, 18.494], [5.013, 8.165, 23.979], [2.075, 5.274, 18.46], [5.955, 10.235, 18.371], [6.759, 0.327, 22.876], [5.32, 7.56, 19.065], [6.757, 1.767, 24.404], [6.93, 5.446, 20.778], [-0.239, 9.461, 24.342], [1.509, 6.691, 22.587], [7.699, 5.265, 15.562], [8.527, 6.578, 20.196], [1.507, 1.442, 22.582], [10.152, 5.677, 16.399], [8.505, 2.914, 23.979], [1.166, 8.942, 20.279], [2.996, 7.857, 20.219], [3.321, 5.184, 20.717], [6.503, 3.97, 16.772], [4.552, 1.673, 19.286], [1.505, 2.913, 23.976], [6.764, 9.461, 24.352], [1.093, 7.893, 18.087], [7.524, 8.407, 19.853], [3.26, 7.021, 24.398], [1.977, 8.008, 15.658], [1.03, 10.35, 18.822], [2.438, 1.178, 19.148], [7.032, 7.956, 17.857], [4.426, 9.162, 19.917], [-0.243, 1.766, 24.4], [3.259, 5.578, 22.873], [8.51, 6.692, 22.588], [1.654, 9.504, 17.036], [1.458, 4.556, 20.246], [8.508, 1.444, 22.586], [1.57, 6.358, 16.769], [10.203, 5.432, 20.666], [3.263, 9.464, 24.35], [-0.238, 7.019, 24.403], [-0.183, 0.146, 20.853], [8.52, 10.094, 20.242], [5.016, 9.412, 22.393], [5.009, 1.44, 22.59], [9.94, 8.108, 20.386], [8.512, 8.165, 23.976], [6.758, 5.577, 22.877], [8.033, 6.345, 18.307], [1.474, 2.713, 19.76], [3.258, 0.328, 22.872], [6.748, 4.21, 24.353], [1.515, 9.412, 22.389], [3.048, 0.061, 20.729], [5.005, 2.915, 23.978], [3.593, 6.852, 17.167], [6.646, 2.212, 18.143], [4.175, 8.142, 15.721], [8.499, 4.164, 22.395], [6.762, 7.017, 24.404], [1.505, 4.162, 22.393], [4.041, 6.026, 18.969], [-0.25, 4.209, 24.349], [3.254, 4.212, 24.35], [2.302, 1.346, 17.041], [4.208, 6.714, 14.39], [6.576, 2.445, 15.359], [5.921, 7.695, 16.322], [4.974, 4.701, 15.727], [8.456, 8.853, 12.699], [9.691, 3.912, 14.769], [8.387, 8.903, 16.644], [8.297, 0.777, 15.764], [3.425, 9.702, 18.262], [3.415, 1.182, 15.957], [3.947, 5.192, 14.669], [3.432, 2.081, 14.821], [4.303, 4.509, 13.348], [4.739, 1.435, 16.854], [3.307, 10.154, 15.641], [5.522, 1.172, 18.179], [6.309, 4.943, 12.268], [6.942, 0.697, 20.762], [9.072, 4.685, 15.986], [7.251, 1.069, 13.47], [2.536, 5.1, 15.254], [6.161, 3.274, 20.455], [8.802, 0.23, 18.237], [6.908, 0.997, 15.009], [8.997, 10.28, 16.792], [8.636, 3.708, 17.081]]}, "notes_on_the_results": {"known_limit": "Where our DFT code holds a lanthanide's 4f shell in the core, it uses pslibrary's PAW files with an added f projector. That projector was set by agreement with VASP, so a repeat in VASP isn't wholly independent. "}, "run_times": ["melt and quench of 2 cells with the learned potential PET-MAD, 64 runs (170 atoms): 2,519 to 5,143 s each on 4 vCPUs (AMD EPYC, Intel Xeon).", "r²SCAN relaxation in our DFT code, 127 runs (170 atoms): 147 to 1,183 s each on 16 vCPUs (AMD EPYC, Intel Xeon).", "HSE06 single point in our DFT code, 4 runs (170 atoms): 701 to 963 s each on 16 vCPUs (Intel Xeon).", "r²SCAN relaxation in our DFT code (170 atoms): 905 s on 16 vCPUs (Intel Xeon)."]}